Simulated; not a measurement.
{"formula": "Na2MgSiO4", "space_group": "Pc", "property": "effective masses", "method": {"name": "r²SCAN without spin–orbit coupling or phonons, as the bare bands' conductivity masses, averaged over each edge's carriers at 300 K", "program": "The DFT code and BoltzTraP2 26.3.1", "known_error": "We have no test on bands as narrow as its holes', whose masses depend strongly on the functional, and whose real carriers often hop as small polarons, while in our tests the electrons' masses of 12 semiconductors were 8% off HSE06's."}, "notes": ["A carrier's mass is the harmonic mean over directions.", "The distance to the next band is the least at one k-point, among the states within 0.1 eV of the edge.", "Coordinates of k are in the reciprocal axes of the conventional cell.", "The remaining notes are on the crystal's structure and ground state.", "The gap in r²SCAN is typically 20 to 30% too narrow, by our tests."], "values": {"electron_mass_mₑ": 0.46, "electron_masses_by_direction_mₑ": {"along b": 0.45, "at 15° from the normal to the ab plane": 0.46, "at 15° from a": 0.47}, "electron_density_of_states_mass_mₑ": 0.46, "effective_density_of_conduction_states_at_300_K_per_cm3": 7.7e+18, "conduction_bottom_at": "Γ", "distance_to_the_next_conduction_band_eV": 2.85, "hole_mass_mₑ": 7.2, "hole_masses_by_direction_mₑ": {"at 9° from c": 3.9, "at 9° from the normal to the bc plane": 12, "along b": 14}, "hole_density_of_states_mass_mₑ": 7.2, "effective_density_of_valence_states_at_300_K_per_cm3": 4.8e+20, "valence_top_at": "zone-boundary point k = (0.5, 0, 0)", "distance_to_the_next_valence_band_eV": 0.01}, "structure": {"cell": {"a": 5.246, "b": 5.491, "c": 8.725, "beta": 126.8}, "sites": [["Na", "2a", 0, 0.1702, 0], ["Na", "2a", 0.2516, 0.3161, 0.7553], ["Mg", "2a", 0.735, 0.3147, 0.2494], ["Si", "2a", 0.483, 0.1864, 0.502], ["O", "2a", 0.1458, 0.2122, 0.4729], ["O", "2a", 0.4328, 0.2893, 0.3095], ["O", "2a", 0.5873, 0.1016, 0.0321], ["O", "2a", 0.7544, 0.3436, 0.6928]], "relaxed_in": "r²SCAN", "starting_structure": "a measured one from the Crystallography Open Database"}, "ground_state": {"method": "r²SCAN", "program": "dft", "energy_above_hull_meV_per_atom": 0, "magnetic_order": "none"}, "run_times": {"this_property": ["r²SCAN single point with band energies, 5 runs (16 atoms, 54 k-points): from 10 s (bands at 78 k-points) to 26 s (bands at 320 k-points) on 16 vCPUs (AMD EPYC), summing to 76 s.", "r²SCAN single point with band energies (16 atoms, 54 k-points, bands at 46 k-points): 20 s on 4 vCPUs (AMD EPYC).", "BoltzTraP2, band interpolation and Boltzmann transport (16 atoms, 7 bands, 554 irreducible k-points): 40 s on 4 vCPUs (AMD EPYC).", "Together these used 24 vCPU-minutes."]}}